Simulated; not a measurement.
{"formula": "BeSiN2", "space_group": "Pna2_1", "property": "core-level shift in X-ray photoemission", "of": {"line": "N 1s", "reference": "TiN, in space group 225"}, "method": {"name": "r²SCAN without spin–orbit coupling, with a core electron taken out of one atom in a supercell of 64 atoms, and the valence electrons relaxed (ΔSCF). Our own script subtracts the reference crystal's result", "program": "VASP 6.6.1, with our DFT code and pydefect 0.10.1 for a charged supercell's images", "known_error": "In our tests on 31 lines of mostly covalent crystals with a gap and no oxygen or halogen, it missed the measured shifts by 0.3 eV on average, usually too high, and by about 0.9 in diamond, AlN and ZnS, while in ionic oxides most shifts were about 1 eV too high."}, "notes": ["The hole leaves the supercell charged. The screening part includes a correction of +0.60 eV for its periodic images, with the electrons' permittivity of 4.2 to 4.4 that our DFT code gives in r²SCAN.", "Counted from the valence band's top, as the known error's measurements of such crystals are too, a shift tells as much of that top as of the atom's charge. Counted from the Fermi level, as most spectra are, the line would lie higher by up to that top's real distance from the conduction band. The top is r²SCAN's, whose error differs between kinds of state, so a small shift between two crystals with unlike tops may be the functional's.", "The sites of N are numbered as the structure lists them, and a value without a site is the mean over its atoms.", "A positive shift is a higher binding energy than the reference's. The initial-state part is from the level's depth in the ground state, and the screening part is positive where the hole is screened less well than in the reference. Satellites, vibrations and surfaces are left out.", "The level's depth is from the crystal's own cell, and the screening part from two runs of the supercell with the same settings, with the hole and without. There the hole's atom is a species of its own, and the others may have softer PAW files.", "The reference was calculated at its measured structure.", "The remaining notes are on the crystal's structure and ground state.", "The gap in r²SCAN is typically 20 to 30% too narrow, by our tests."], "values": {"binding_energy_from_the_valence_band_top_eV": 395.26, "binding_energy_shift_eV": -1.91, "initial_state_part_eV": -3.73, "screening_part_eV": 1.82, "binding_energy_from_the_valence_band_top_by_site_eV": {"N1": 395.25, "N2": 395.26}, "binding_energy_shift_by_site_eV": {"N1": -1.92, "N2": -1.91}, "initial_state_part_by_site_eV": {"N1": -3.74, "N2": -3.73}, "screening_part_by_site_eV": {"N1": 1.82, "N2": 1.82}, "counted_from": "the valence band's top", "reference_counted_from": "the Fermi level"}, "structure": {"cell": {"a": 4.971, "b": 5.741, "c": 4.673}, "sites": [["Be", "4a", 0.083, 0.1252, 0], ["Si", "4a", 0.0851, 0.625, -0.0003], ["N", "4a", 0.0847, 0.1281, 0.3795], ["N", "4a", 0.079, 0.6221, 0.374]], "relaxed_in": "r²SCAN", "starting_structure": "a measured one from the Crystallography Open Database"}, "ground_state": {"method": "r²SCAN", "program": "our DFT code", "energy_above_hull_meV_per_atom": 0, "magnetic_order": "none"}, "run_times": {"this_property": ["Our DFT code, r²SCAN DFPT permittivity and Born charges with their ground state (16 atoms, 72 k-points, 288-point k-mesh for the field's response in a reduced basis): 30 s on 16 vCPUs (AMD EPYC).", "pydefect, image-charge correction: 2 s on 4 vCPUs (AMD EPYC).", "Its runs, timed or not, include those on its reference."]}}